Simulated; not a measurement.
{"film": "amorphous In–Ga oxide (In:Ga = 2:1)", "defect": "one H in an oxygen vacancy", "method": "Plane-wave PAW DFT in VASP 6.6.1, with the potentials In_d, Ga_d_GW, Zn, O and H, at 450 eV, in a periodic amorphous cell of about 72 metal atoms, made self-consistent at the one k-point (¼, ¼, ¼). Each run begins with a rough one in PBEsol, which in a charged cell gives a BRMIX warning, as it starts from neutral atoms. Every run is a single point at a structure that r²SCAN relaxed in our DFT code, in a cell that a learned potential had quenched. A defect's structure is a minimum from a search about one site. It needn't be the lowest there, nor its charge the stable one. The cell has one defect for about 100 O, and a uniform background cancels any charge. Its O are matched to the perfect film's by the least movement, which also names any vacant site, and a distance from the defect is from the nearest of that site and its H. r²SCAN and LAK are meta-GGAs, and HSE06 is a screened hybrid. A shift is a core electron's binding energy, as XPS sees it, less its element's mean in the perfect cell. An initial-state shift has no hole, and is that of the depth of r²SCAN's 1s level, for the metals too. A shift with the hole comes from the cost in total energy of taking an electron from one atom's O 1s, In 3d, Ga 2p or Zn 2p shell and out of the cell, while the valence electrons relax, without spin, and the atoms and the other core electrons are held. That cost less the 1s level's depth is set against its mean over eight O, or two atoms of that metal, drawn at random from the perfect cell, and the difference is added to the initial-state shift. A defect's cell is aligned with the perfect one on the levels of the half of the atoms that lie furthest from the defect. The atoms described are any hydroxyl's O, the nearest metal to any H on metal and, where electrons are trapped, the nearby metal or pair of metals whose spheres gain most s electrons in r²SCAN. Beside an H, those must also match the metals that hold the electrons in our DFT code. If that leaves no O or no metal, the most changed one is added, which is that within 4 Å whose 1s level the defect moves most, up or down. In, Ga and Zn count as bonded to O within 2.65, 2.35 and 2.5 Å, and to H within 2.45, 2.2 and 2.25, and H to O within 1.3.", "film's_making": "The film is modelled by 8 cubic, periodic and stoichiometric cells of 180 atoms, with no surface and no hydrogen of their own. A learned potential cooled each from a melt, at 10 K/ps from 1,900 to 700 K, at no pressure. r²SCAN relaxed the cells to zero pressure, though a cube keeps a shear stress of about 1 GPa, and aged them: it put a vacancy (neutral, and +2) or a proton at each O, or a hydride beside each metal atom, relaxed, undid that and relaxed again, and kept any form that was over 0.04 eV lower with no O–O or metal–metal bond. A wider search can still find lower ones. A sputtered or ALD film isn't made so, and its structure may differ.", "known_errors": "An initial-state shift can have the wrong sign beside a defect: in our first 450 or so defects, r²SCAN's hole added 0.4 to 1.0 eV at a hydroxyl, and took 0.3 to 1.0 eV from a metal with trapped electrons, 0.2 ± 0.1 from a hydride's metal and 0.1 ± 0.2 from an O beside a vacancy. Beside a charged defect that was alone, with no free carriers, the shifts would be roughly 0.2 eV higher for each positive charge and lower for each negative one, which can be 100% of them, and that isn't added. The few drawn atoms leave the zero of the shifts with a hole unsure by about 0.04 eV, or 8% of a shift of 0.5 eV. In five defects' cells, a cutoff of 600 eV or four k-points moved r²SCAN's shifts by at most 0.01 eV, or 2% of their mean size. Between gases, such shifts were within about 5% of those of PySCF with all electrons, though each metal had only two or three gases. No larger cell was tried, and no second code has repeated a film.", "lab_check": "Against hydroxyls' measured O 1s shifts in eight crystalline hydroxides and oxyhydroxides, r²SCAN's were 14% (0.16 eV) off on average, mostly too small, which passes our bar of 25%. LAK's and HSE06's were 12% off. In amorphous InGaZnO₄, ZnGa₂O₄ and ZnAl₂O₄, seven separations of O 1s from a metal's line, less the same in that metal's own oxide, were 92% (0.23 eV) off in r²SCAN, which misses that bar, though the sources themselves scatter by 0.1 to 0.3 eV. The shifts of metal–metal bonds in GaSe and InSe had the right sign and were 33% too small, but are too few for a test. No shift at a vacancy or a hydride was checked.", "series": "XPS shifts: single H atoms in oxygen vacancies in amorphous In–Ga oxide (In:Ga = 2:1)", "cell": {"name": "cell 7, site 137", "atoms_with_no_defect": "In48 Ga24 O108", "side_Å": 13.21, "film's_density_g/cm³": 6.44}, "charge": "+1", "hydrogen_is": "H on metal", "metals_about_the_vacant_site_in_the_perfect_film": "In4", "atoms_within_4_Å_of_the_defect_or_described_below,_by_their_numbers_in_this_cell,_xyz_in_Å": "the vacant site: 0.18 -0.28 0.29; H 179: 0.00 0.00 0.00; In 11: -1.05 1.08 1.30; In 24: 0.80 -1.43 -1.32; O 123: 2.00 -0.03 1.62; In 27: 1.82 1.42 0.08; In 16: 0.93 -1.93 2.06; O 136: -2.26 -0.01 -1.23; O 93: 0.90 -2.91 0.16; O 139: 0.32 2.61 0.94; O 149: 2.70 -0.11 -1.21; O 156: -1.83 -2.41 0.58; O 100: 0.46 -0.37 -3.09; O 111: -2.14 -0.41 2.42; Ga 51: -2.63 -1.79 -0.94; O 74: -1.12 -2.48 -1.92; In 20: -1.45 0.38 -3.07; O 126: 1.67 2.32 -1.88; O 81: -0.32 1.39 3.35; O 151: -3.05 1.84 1.19; O 178: -0.55 -2.96 3.00; O 77: -1.12 2.42 -2.87; O 112: 1.12 -1.05 4.04; Ga 68: 3.68 -0.87 2.02; O 119: 2.90 -2.55 2.08; In 40: 1.81 0.87 3.73", "atoms": [{"line": "O 1s of atom 123", "is": "the most changed O within 4 Å", "neighbours_(and_how_many_O_each_metal_has)": "Ga at 1.93 Å (4 O), In at 2.11 Å (5 O), In at 2.23 Å (5 O), In at 2.31 Å (6 O)", "from_the_defect_Å": 2.26, "in_the_perfect_film": "Ga at 1.85 Å (4 O), In at 2.07 Å (6 O), In at 2.18 Å (6 O), In at 2.39 Å (6 O)", "moved_from_there_Å": 0.38, "initial-state_shift_in_r²SCAN_eV": 0.42, "of_which_the_change_from_the_perfect_film_eV": 0.79, "shift_with_the_hole_eV": {"r²SCAN": 0.41, "LAK": 0.41, "HSE06": 0.42}}, {"line": "In 3d of atom 11", "is": "the nearest metal to an H on metal", "neighbours": "O at 2.08, 2.13, 2.16 and 2.20 Å; H at 1.99 Å; nearest metal Ga at 3.04 Å", "from_the_defect_Å": 1.99, "in_the_perfect_film": "O at 2.09, 2.12, 2.13, 2.18 and 2.21 Å; nearest metal Ga at 3.02 Å", "moved_from_there_Å": 0.04, "initial-state_shift_in_r²SCAN_eV": 0.61, "of_which_the_change_from_the_perfect_film_eV": 0.46, "shift_with_the_hole_eV": {"r²SCAN": 0.38, "LAK": 0.4, "HSE06": 0.42}}], "other_atoms_within_4_Å": {"columns": "the atom (and its neighbours), its distance from the defect in Å, its initial-state shift in r²SCAN, and the change in that from the perfect film, in eV", "rows": ["In 24 (5 O and 1 H, was 6 O) 2.08 0.32 0.39", "In 27 (5 O and 1 H, was 6 O) 2.31 0.20 0.56", "In 16 (5 O, was 6 O) 2.54 0.13 0.20", "O 136 (In2Ga) 2.57 0.40 0.04", "O 93 (In4) 2.73 0.12 0.33", "O 139 (In2Ga) 2.79 -0.22 0.27", "O 149 (In3Ga) 2.94 0.49 0.22", "O 156 (In2Ga) 2.94 -0.31 0.05", "O 100 (In3) 3.14 -0.06 0.04", "O 111 (In2Ga2) 3.15 0.09 0.10", "Ga 51 (4 O) 3.32 -0.14 0.04", "O 74 (In2Ga2) 3.33 0.12 0.06", "In 20 (4 O) 3.42 0.17 0.01", "O 126 (In3Ga) 3.42 0.09 0.05", "O 81 (In2Ga) 3.52 -0.18 0.10", "O 151 (In3Ga) 3.75 0.46 -0.01", "O 178 (In3) 3.88 -0.21 0.20", "O 77 (In2Ga) 3.92 0.32 -0.01", "O 112 (In2Ga) 3.94 -0.18 0.12", "Ga 68 (4 O) 3.95 -0.14 0.35", "O 119 (In2Ga) 3.97 -0.46 0.19", "In 40 (6 O) 3.98 -0.13 0.15"]}, "initial-state_shifts_in_r²SCAN_of_the_cell's_107_O": {"mean_change_from_the_perfect_film_of_the_16_within_4_Å_eV": 0.16, "greatest_eV": {"here": 0.9, "at_the_same_sites_in_the_perfect_film": 0.89}, "number_over_+0.8_eV": {"here": 3, "at_the_same_sites_in_the_perfect_film": 3}}, "rough_addition_to_the_shifts_beside_the_defect_if_it_were_alone,_with_no_background_or_free_carriers,_as_a_point_charge_in_the_film's_calculated_static_permittivity_eV": 0.17, "mean_seconds_for_one_hole_on_16_vCPUs,_with_the_last_two_starting_from_r²SCAN's_orbitals": {"the start in PBEsol": 249, "r²SCAN": 396, "LAK": 562, "HSE06": 2347}, "run_times": ["r²SCAN ground state, with core levels and field gradients, in VASP, 2 runs (180 atoms): 745 to 881 s each on 16 vCPUs (AMD EPYC).", "single points with a core hole in r²SCAN, then LAK, then HSE06, in VASP, 2 runs (180 atoms): 3,122 to 3,990 s each on 16 vCPUs (Intel Xeon).", "LAK ground state, with core levels and field gradients, in VASP (180 atoms): 880 s on 16 vCPUs (AMD EPYC).", "HSE06 ground state, with core levels and field gradients, in VASP (180 atoms): 3,812 s on 16 vCPUs (AMD EPYC)."]}